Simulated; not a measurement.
{"fragment": "SiBr2N(CH3)2", "formula": "SiC2H6NBr2", "face": "tetragonal MoSi₂(110)", "about": "Part of a network of reactions for the thermal atomic layer deposition of MoSi2 on itself. The slab was cut from the crystal at rev-vdW-DF2's lattice (a = 3.215, c = 7.867 Å), and is 6.8 Å thick, with its lowest 50% of atoms held and Mo and Si outermost. In rev-vdW-DF2 its surface energy is 8% above that of the lowest face that was tried, (112), at chemical potentials midway between those of the film's equilibria with its two neighbouring solids. In rev-vdW-DF2's tests of this slab with Cl, CO and an adatom, a finer k-mesh than the energies' moved an energy of adsorption by up to 0.005 eV (0.2%), a wider cell (where the site was the same) by 0.007 eV (0.3%), and more held layers by 0.04 eV (2.1%), where the percentages are of those energies' mean size. The film is taken to be this form of the crystal, though it may grow in another, or be amorphous.", "method": "Plane-wave PAW DFT. rev-vdW-DF2 made the structures and vibrations, from starts that learned potentials proposed, and r²SCAN+rVV10, optB88-vdW and RPBE are single points on those structures. optB88-vdW is close kin to rev-vdW-DF2, so their agreement shows little, and RPBE has no dispersion, so it binds large fragments too weakly. A star marks what is adsorbed. Each fragment is alone in its cell on a clean face, where a film that grows is crowded and rough. Energies are electronic, with no zero-point energy unless they say so. The slab is Mo28Si56, with its lowest 42 atoms held, in a cell of 1.25 nm² by 25 Å, with a dipole correction. Its k-mesh is 2×2 shifted for structures and 3×3 for energies, which are extrapolated from a Gaussian smearing of 0.2 eV. Each energy had a search for lower electronic states. rev-vdW-DF2's also tested for a magnet, and the other methods have spin only where it found one. Free molecules and solids were relaxed in rev-vdW-DF2 too, in cells and meshes of their own, and each method has one cutoff for them and the slab. Atoms count as bonded within 1.22 times the sum of their covalent radii plus 0.1 Å, and hollows of different stacking aren't told apart. Wavenumbers are with the slab held still, so by the reduced mass the stretch of a bond to one of its atoms is too low, by up to about half where that atom is much the lighter.", "search": "The learned potential PET-MAD relaxed 112 starts, which were made by docking it at random sites. It then tried 96 changes to the lowest. Another learned potential relaxed 144 more starts. DFT relaxed 6 of the proposed structures.", "known_errors": ["Against 9 binding energies of H, O and small molecules on Ru, Rh and Ir, derived from measurements, the mean absolute error was 0.33 eV (29% of the mean size) in rev-vdW-DF2, 0.49 (43%) in r²SCAN+rVV10, 0.33 (29%) in optB88-vdW and 0.29 (25%) in RPBE. In rev-vdW-DF2, all of them were too strong. RPBE's error is mostly that of NH₃ and two alkanes, which it binds too weakly or not at all. In rev-vdW-DF2, 7 differences between them of over 0.2 eV (0.61 on average) were 25% off, and 100% had the right sign. So rev-vdW-DF2 missed our pass mark (0.2 eV and 25%, with differences under 50% off and 85% right in sign). Trends between faces are barely tested. No measured case had a halogen, a precursor or a large ligand, or was on Mo or a compound.", "A random 75 early fragments were searched again, about three times as hard and from another seed. In rev-vdW-DF2 that found a state over 0.1 eV lower (3% of a mean formation energy) in 6 of them, by at most 0.8 eV. The larger ones among them had had about 50 to 65 starts on PET-MAD, where later ones have 112."], "first_starts_that_became_something_else_on_PET-MAD": {"SiBrN(CH3)2* + Br*": 23, "SiN(CH3)2* + 2 Br*": 1}, "formation_energy_eV": {"reaction": "2 CH4(g) + NH3(g) + SiH4(g) + 2 HBr(g) → SiBr2N(CH3)2* + 5.5 H2(g)", "rev-vdW-DF2": -2.04, "r²SCAN+rVV10": -1.82, "optB88-vdW": -2.13, "RPBE": 0.14, "range": "2.27 eV, 148% of their mean size (0.31 eV without RPBE)", "signs": "differ, but only by RPBE's"}, "in_rev-vdW-DF2": {"bonded": "Si to 1 Mo; Br to 1 Mo", "bonds_to_the_slab_Å": {"Si10–Mo(s)": [2.5], "Br12–Mo(s)": [2.75]}, "own_bonds_Å": {"C1–H4": 1.16, "C1–N5": 1.43, "N5–C6": 1.46, "N5–Si10": 1.76, "Si10–Br11": 2.3, "Si10–Br12": 2.63}, "bader_charge_e": -0.42, "bader_charges_e": {"C1": 0.37, "N5": -1.42, "C6": 0.33, "Si10": 1.46, "Br11": -0.66, "Br12": -0.52}, "work_function_eV": {"clean": 4.45, "with_it": 4.59}, "d_band_centre_of_the_bonded_atoms_when_clean_eV": -0.11, "largest_move_of_a_slab_atom_Å": 0.17, "wavenumbers_cm-1": "29 38 54 72 89 99 113 131 145 152 162 213 277 295 308 401 412 618 930 1021 1055 1092 1147 1237 1310 1370 1405 1419 1426 1449 2296 2872 2941 2945 3015 3048", "structure_Å": "C1 0.00 0.00 2.94; H2 0.22 -1.07 2.84; H3 -0.70 0.15 3.78; H4 -0.63 0.31 2.02; N5 1.18 0.79 3.10; C6 0.94 2.11 3.69; H7 1.87 2.68 3.74; H8 0.21 2.69 3.08; H9 0.54 2.01 4.71; Si10 2.71 0.53 2.27; Br11 4.29 0.92 3.90; Br12 2.68 -2.08 2.53; Mo(s) 3.17 1.34 -0.05; Mo(s) 2.37 -2.98 -0.05"}, "doubts": ["Some of these results are doubtful; see the notes after them."], "notes_on_the_results": {"doubts": ["In DFT 5 of its 6 starts didn't stay whole, and the lowest of those became SiBrN(CH3)2* + Br*, so this minimum may be a high and short-lived one, whose energy is no guide to how strongly the face binds it."]}, "run_times": ["a search for a fragment's poses with the learned potential PET-MAD (96 atoms): 966 s on 16 vCPUs (Intel Xeon).", "relaxations with a learned potential, and not DFT (96 atoms): 25 s on one shared H100.", "rev-vdW-DF2 relaxation of a slab, 7 runs (84 to 96 atoms): 23 to 763 s each on 16 vCPUs (AMD EPYC, Intel Xeon).", "rev-vdW-DF2 single point on a slab, with a search for lower electronic states, 3 runs (84 to 96 atoms): 23 to 313 s each on 16 vCPUs (AMD EPYC).", "r²SCAN+rVV10 single point on a slab, with a search for lower electronic states, 2 runs (84 to 96 atoms): 89 to 186 s each on 16 vCPUs (AMD EPYC, Intel Xeon).", "optB88-vdW single point on a slab, with a search for lower electronic states, 2 runs (84 to 96 atoms): 34 to 52 s each on 16 vCPUs (AMD EPYC).", "RPBE single point on a slab, with a search for lower electronic states, 2 runs (84 to 96 atoms): 37 to 40 s each on 16 vCPUs (AMD EPYC).", "rev-vdW-DF2 force constants of an adsorbate by finite differences in the DFT code, 2 runs (96 atoms): 455 to 875 s each on 16 vCPUs (AMD EPYC, Intel Xeon)."]}